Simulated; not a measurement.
{"formula": "CaRuO4", "space_group": "I4_1/amd", "property": "refractive index and optical absorption", "method": {"name": "r²SCAN by independent particles, moved to HSE06's gap, without excitons, local fields, phonons or spin–orbit coupling", "program": "dft", "known_error": "We have no test on magnets, and in our tests on 54 other crystals with direct gaps over 1.2 eV, it missed the refractive index measured below the gap by 3% on average."}, "notes": ["The onsets share the error of HSE06's gap. In our one test on a magnet of a 4d or 5d metal HSE06's gap was about 2 eV wider than the measured one, and in 44 magnetic insulators of 3d metals it missed by 0.7 eV on average.", "Coordinates of k are in the reciprocal axes of the conventional cell.", "The remaining notes are on the crystal's structure and ground state.", "r²SCAN can choose the wrong magnetic order, or give one to a crystal that really has none."], "caution": "Some of these results are doubtful; see the notes after them.", "structure": {"origin_choice": 2, "cell": {"a": 7.367, "c": 6.514}, "sites": [["Ca", "4a", 0, 0.75, 0.125], ["Ru", "4b", 0, 0.25, 0.375], ["O", "16h", 0, 0.0651, 0.2021]], "relaxed_in": "r²SCAN", "starting_structure": "a calculated one from the Alexandria database"}, "values": {"refractive_index_at_long_wavelengths": 2.11, "electronic_permittivity": 4.47, "refractive_index_at_589_nm": 2.27, "refractive_index_at_589_nm_by_polarisation": {"across c": 2.2, "along c": 2.4}, "birefringence_at_long_wavelengths": 0.182, "birefringence_at_589_nm": 0.194, "abbe_number": null, "onset_of_direct_absorption_at_1_per_μm_eV": 2.65, "onset_above_band_gap_eV": 0.22, "onset_of_direct_absorption_at_10_per_μm_eV": 2.75, "direct_absorption_at_589_nm_per_μm": 0, "efficiency_of_an_ideal_solar_cell_0.5_μm_thick_by_direct_absorption_percent": 8.2}, "ground_state": {"method": "r²SCAN", "program": "dft", "energy_above_hull_meV_per_atom": 57, "magnetic_order": "antiferromagnetic"}, "notes_on_the_results": {"notes": ["Every transition is moved up by 1.33 eV, which makes the least direct gap 2.53 eV, as in HSE06. The band gap in HSE06 is 2.42 eV, and without phonons nothing is absorbed between the two.", "The transition across r²SCAN's least direct gap, at the zone-boundary point k = (1, 0, 0), is forbidden or nearly so: its Kane energy 2|p|²/m is under 0.01 eV. No transition at that point up to 3.0 eV higher has a mean Kane energy of 1 eV.", "Some polarisation reaches 1 per μm at 2.63 eV, and at 2.74 eV all of them do, a spread of 0.10 eV. By axis, it is first reached at 2.63 eV across c and 2.74 eV along c.", "Up to 10 eV, the mean ε₂, smoothed, has 8 peaks, of which the lowest in energy and the most prominent are 4.0 at 2.8 eV, 5.9 at 5.0 eV, 5.8 at 6.8 eV and 5.1 at 8.3 eV.", "The mean index rises by 0.2851 from 656 to 486 nm, for an Abbe number of 4.5, which doesn't count, since the crystal absorbs at or near those wavelengths.", "Sunlight (AM1.5G) offers 7.2 mA/cm² above the band gap of 2.42 eV, of which a film 500 nm thick on a mirror, with no reflection at its front, absorbs 4.2 by direct transitions. With only the radiative loss of a perfect absorber with that gap, a film's efficiency would be 8.2%. That is as uncertain as the absorption near the edge.", "The shift exceeds the gap that it corrects, so the strength of the absorption near the edge is uncertain. Where that absorption is strong, the index is uncertain too, even at long wavelengths. In a magnet one shift for all transitions is crude, and those within an ion's own shell, which colour many such crystals, are missing.", "The remaining notes are on the crystal's structure and ground state.", "Another structure of this formula, one from OQMD in space group Pbcn, lies 53 meV per atom below the crystal.", "Without a U, the gap in r²SCAN of a compound with moments on an open d shell can be several times too narrow.", "The ground state leaves out spin–orbit coupling, which is strong on Ru, and can change or remove the moments, and with them the order and any gap."]}, "run_times": {"this_property": ["HSE06 single point with band energies (12 atoms, 45 k-points, bands at 5 k-points, spin-polarised): 43 s on 16 vCPUs (AMD EPYC).", "r²SCAN single point with independent-particle optics, 2 runs (12 atoms, 6×6×6 k-mesh, spin-polarised): 58 s (1 k-point for the optics, 37 empty bands) and 6.0 min (58 empty bands) on 4 vCPUs (AMD EPYC).", "Together these used 39 vCPU-minutes."]}}